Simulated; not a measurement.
{"formula": "Li2PbMnBr6", "space_group": "R3", "property": "relaxed structure and formation energy", "method": {"name": "r²SCAN+U+rVV10 (U = 1.7 eV on Mn)", "program": "dft", "known_error": "On oxides and halides with a U in our tests, it missed measured formation enthalpies by 0.03 eV per atom and volumes by 2% on average. Its competing phases and elements may have used any of our builds. Put on one zero, their energies agreed within 0.13 meV per atom in nine of ten, but about one magnetic run in fifty ended in another state."}, "notes": ["A learned potential took the relaxation's first steps, and DFT finished it. No distortion of lower symmetry was looked for, except any that an order of spins or orbitals brings, so the crystal may be unstable against one.", "The values with spin–orbit coupling rest on a further run, with no atom moved and the spins started along c. All the others leave it out. In our tests on four compounds of Pb, formation energies lay 0.12 eV per atom below measured enthalpies on average without the coupling, and 0.03 below with it.", "The hull is built from a list of measured and predicted phases of these elements, in the same method. Most of those were relaxed by a learned potential and then loosely by DFT, which in a few left the potential's cell as it was.", "The energies of the metals with a U, and of O₂, F₂ and Cl₂, each have a shift that is fitted to measured formation enthalpies.", "A label such as Li1 counts that element's sites, in the structure's order.", "The formation energy is relative to bcc Li, fcc Pb, Mn's fitted energy and solid Br₂.", "Our list of phases has no other structure of this formula, so none was compared.", "Its gap is called direct or indirect in the zone of the magnetic cell, which is twice as large as the crystal's primitive cell and folds its bands.", "In our tests on five chlorides and bromides, the gap in r²SCAN with a U was up to 1.5 eV too narrow.", "With spin–orbit coupling a gap in r²SCAN+U+rVV10 is usually too narrow, so it needn't be nearer the real one than the gap without.", "r²SCAN+U+rVV10 can choose the wrong magnetic order, or give one to a crystal that really has none."], "values": {"formation_energy_eV_per_atom": -1.351, "energy_above_hull_meV_per_atom": 38, "band_gap_eV": 3.73, "gap_is_direct": false, "least_direct_gap_eV": 3.84, "density_g_per_cm3": 4.71, "volume_Å3_per_atom": 26.64, "magnetic_order": "antiferromagnetic", "kind_of_order_is_decided_in_this_method": true, "net_moment_μB_per_formula_unit": 0.0, "formation_energy_with_spin_orbit_eV_per_atom": -1.32, "band_gap_with_spin_orbit_eV": 3.07, "dimensions_of_bonding": 3, "is_polar": true, "nearest_neighbours_Å": {"Li–Br": 2.63, "Mn–Br": 2.68, "Pb–Br": 2.96}, "neighbours": {"Li1": "6 Br (3 at 2.63 and 3 at 2.84 Å) [LiBr₆ octahedron, angles 83 to 95°]", "Li2": "6 Br (3 at 2.69 and 3 at 2.85 Å) [LiBr₆ octahedron, angles 79 to 96°]", "Pb": "6 Br (3 at 2.96 and 3 at 3.07 Å) [PbBr₆ octahedron, angles 81 to 102°]", "Mn": "6 Br (3 at 2.68 and 3 at 2.73 Å) [MnBr₆ octahedron, angles 83 to 98°]", "Br1": "1 Mn at 2.68 Å, 2 Li at 2.69 and 2.84 Å and 1 Pb at 3.07 Å", "Br2": "2 Li at 2.63 and 2.85 Å, 1 Mn at 2.73 Å and 1 Pb at 2.96 Å"}, "shortest_distances_of_other_pairs_Å": {"Li–Pb": 3.68, "Li–Mn": 3.68}, "lowest_mixture_of_other_formulas": [{"formula": "Li2MnBr4", "space_group": "Cmmm", "share_of_atoms": 0.7, "formation_energy_eV_per_atom": -1.532, "structure_is_from": "the Materials Project"}, {"formula": "PbBr2", "space_group": "Pnma", "share_of_atoms": 0.3, "formation_energy_eV_per_atom": -1.055, "structure_is_from": "the Materials Project"}], "energy_above_that_mixture_meV_per_atom": 38}, "structure": {"cell": {"a": 6.95, "c": 19.103}, "sites": [["Li", "3a", 0, 0, 0], ["Li", "3a", 0, 0, 0.4927], ["Pb", "3a", 0, 0, 0.1928], ["Mn", "3a", 0, 0, 0.6855], ["Br", "9b", -0.0037, 0.3296, 0.4203], ["Br", "9b", 0.0131, 0.6233, 0.2605]], "relaxed_in": "r²SCAN+U+rVV10 (U = 1.7 eV on Mn)", "before_relaxation": {"source": "a calculated one from the Alexandria database", "space_group": "R3", "cell": {"a": 7.046, "c": 19.402}, "sites": [["Li", "3a", 0, 0, 0], ["Li", "3a", 0, 0, 0.4947], ["Pb", "3a", 0, 0, 0.1927], ["Mn", "3a", 0, 0, 0.6869], ["Br", "9b", 0, 0.336, 0.4222], ["Br", "9b", 0.0187, 0.6303, 0.2638]]}}, "notes_on_the_results": {"notes": ["The lowest orders that were compared lie within 1 meV per magnetic atom of each other, so in this method the crystal would order only below about 10 K, if at all, unless other pairs of spins couple more strongly.", "Through its 6 Br, Li1 shares a face with 1 Pb, edges with 3 Mn, and corners with 6 Li (Li–Br–Li 131 to 144°) and 3 Pb. Through its 6 Br, Li2 shares a face with 1 Mn, edges with 3 Pb, and corners with 6 Li (Li–Br–Li 131 to 144°) and 3 Mn. Through its 6 Br, Pb shares a face with 1 Li, edges with 3 Li, and corners with 3 Li and 6 Mn. Through its 6 Br, Mn shares a face with 1 Li, edges with 3 Li, and corners with 3 Li and 6 Pb.", "Occupations of the d shells' natural orbitals, out of 1 for each spin, with U = 1.7 eV on Mn: Mn, majority 1.00 × 3, 0.99 × 2 and minority 0.09 × 2, 0.02 × 3."]}, "run_times": {"relaxation_and_ground_state": ["The learned potential PET-OMat, first guess at the structure, which DFT may not use (10 atoms): 6 s on 4 vCPUs (Intel Xeon).", "r²SCAN+U+rVV10 single point, 3 runs (10 atoms, spin-polarised): from 18 s (50 k-points, light settings) to 22 s (4×4×4 k-mesh, light settings) on 4 vCPUs (Intel Xeon), summing to 61 s.", "r²SCAN+U+rVV10 single point, 6 runs (spin-polarised): from 7 s (20 atoms, 25 k-points, light settings) to 48 s (20 atoms, 100 k-points) on 16 vCPUs (Intel Xeon), summing to 1.8 min.", "r²SCAN+U+rVV10 relaxation (10 atoms, 50 k-points, spin-polarised, 6 steps): 17 s on 16 vCPUs (Intel Xeon).", "r²SCAN+U+rVV10 single point with band energies, 3 runs (20 atoms, spin-polarised): from 17 s (18 k-points, bands at 14 k-points) to 2.2 min (100 k-points, bands at 89 k-points) on 16 vCPUs (Intel Xeon), summing to 4.1 min.", "r²SCAN+U+rVV10+SOC single point with band energies, 2 runs (20 atoms, 18 k-points): 47 s (with a search for the band edges over many further k-points) and 55 s (bands at 14 k-points) on 16 vCPUs (Intel Xeon).", "Together these used 2.2 vCPU-hours."]}}